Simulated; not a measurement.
{"formula": "Y4Bi3", "space_group": "I-43d", "property": "orbital make-up of the electronic states", "method": {"name": "r²SCAN+rVV10, with Löwdin's projections of the states", "program": "our DFT code", "known_error": "In our tests on 61 crystals, our DFT code and VASP agreed within 0.05 eV on a centre and 1 point on a share nine times in ten, but another choice of orbitals often changes a share by 10 to 60% of itself, and typically moves a centre by 0.1 eV, or by 0.3 for an early metal's d and 0.7 for a metal's p."}, "notes": ["Our DFT code projects the states on free atoms' orbitals, made orthogonal by Löwdin's method, and our own script averages over energy, so counts and shares are approximate.", "A shell's centre is the mean energy of the middle 80% of its filled states, over all its element's atoms, and its marks are the means around their 10% and 90% points. Its count includes its share of the bonds, so a formally empty shell has one too.", "Energies are from the Fermi level, and states are counted down to −17 eV. A shell may have gaps between its marks, so its centre is a mean and needn't be a level. Weight in a distant band can pull a mark far out, and the centre too.", "Densities of states are of both spins, and are converged to about 5%, except beside narrow peaks and in dips. Those at the Fermi level are averaged over about 0.1 eV, so beside a steep edge they take in its tail.", "The rest of the states lies in shells that aren't named, such as most elements' outer s, or in no orbital, as between the atoms. Most metals' empty p shells aren't projected on, so their neighbours' counts and shares take in part of that weight.", "The d shell of Y is wide enough to take in part of the neighbours' states, so its weight in the filled states and at the Fermi level can be too high.", "These states are calculated without spin–orbit coupling, which would split Bi 6p.", "The remaining notes are on the crystal's structure and ground state.", "r²SCAN+rVV10 can give a metal moments that are too large, or that the real one lacks, and can choose the wrong order."], "values": {"filled_shells": {"Y 4d": {"electrons_per_atom": 2.1, "centre_eV": -2.31, "lower_mark_eV": null, "upper_mark_eV": -0.4}, "Bi 6s": {"electrons_per_atom": 1.6, "centre_eV": -11.5, "lower_mark_eV": -11.9, "upper_mark_eV": -10.8}, "Bi 6p": {"electrons_per_atom": 3.8, "centre_eV": -3.07, "lower_mark_eV": -4.5, "upper_mark_eV": -1.9}}, "states_at_the_fermi_level_per_eV_per_atom": 0.3, "mean_states_per_eV_per_atom_in_ranges_from_the_fermi_level": {"−1.5 to 0 eV": 0.31, "−0.3 to 0 eV": 0.36, "0 to 0.3 eV": 0.76, "0 to 1.5 eV": 0.75}, "shares_at_the_fermi_level_percent": {"Y 4d": 83, "Bi 6p": 8, "Bi 6s": 1, "the rest": 8}, "states_at_the_fermi_level_per_eV_per_atom_of_its_element": {"Y 4d": 0.43, "Bi 6s": 0.004, "Bi 6p": 0.056}}, "structure": {"cell": {"a": 9.363}, "sites": [["Y", "16c", 0.074, 0.074, 0.074], ["Bi", "12a", 0.375, 0, 0.25]], "relaxed_in": "r²SCAN+rVV10", "starting_structure": "a calculated one, made by putting other elements into a structure from the Materials Project or the Crystallography Open Database and relaxing it with the learned potential PET-OMat"}, "ground_state": {"method": "r²SCAN+rVV10", "program": "our DFT code", "energy_above_hull_meV_per_atom": 37, "magnetic_order": "ferromagnetic"}, "notes_on_the_results": {"notes": ["Part of Y 4d lies far down, among the s bands, which pull its lower mark down to −7.2 eV, so that isn't given as a value.", "Within 1.5 eV of the Fermi level the density of states, per eV and atom and averaged over about 0.1 eV, is highest (1.06) at +0.25 eV. It stays above half of that from +0.08 to +0.88 eV. Within 1.5 eV of the Fermi level it is lowest (0.028) at −1.05 eV."]}, "run_times": {"this_property": ["Our DFT code, r²SCAN+rVV10 single point with density of states (14 atoms, 6×6×6 k-mesh, 10×10×10 k-mesh for the density of states, spin-polarised): 1.9 min on 16 vCPUs (AMD EPYC)."]}}